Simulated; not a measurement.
{"formula": "Ba3BiO6", "space_group": "R-3", "property": "magnetocrystalline anisotropy and orbital moments", "method": {"name": "r²SCAN with spin–orbit coupling, by second variation with a local stand-in for r²SCAN's exchange–correlation kernel in the spins' response", "program": "dft", "known_error": "On 20 ferromagnetic metals in our tests, given their measured structures and orders, it had the measured easy direction for 15 and the anisotropy constant within a factor of two for 10, but another order can reverse its sign."}, "notes": ["These values belong to the calculated collinear order, which may well not be the real one, and another order would have others.", "The finest k-mesh has 1,728 points, with 108 empty bands and a smearing of 0.1 eV.", "An element's sites are numbered as they come in the structure.", "The remaining notes are on the crystal's structure and ground state.", "r²SCAN can give a metal moments that are too large, or that the real one lacks, and can choose the wrong order."], "caution": "The crystal's structure or ground state is in some doubt; see the notes after the results.", "values": {"anisotropy_constant_MJ_per_m3": null}, "structure": {"cell": {"a": 6.506, "c": 15.133}, "sites": [["Ba", "3a", 0, 0, 0], ["Ba", "6c", 0, 0, 0.2622], ["Bi", "3b", 0, 0, 0.5], ["O", "18f", 0.0469, 0.2829, 0.5813]], "relaxed_in": "r²SCAN", "starting_structure": "a calculated one from the Alexandria database"}, "ground_state": {"method": "r²SCAN", "program": "dft", "energy_above_hull_meV_per_atom": 82, "magnetic_order": "ferromagnetic", "kind_of_order_is_decided_in_this_method": false}, "notes_on_the_results": {"notes": ["None of the figures below is given as a value, since it is an oxide or a halide that comes out as a metal, which is often false and then spoils the anisotropy.", "Spin–orbit coupling is added to the collinear state by second variation. In r²SCAN the spin moments within atomic spheres are O 0.16 μB. The net spin moment gives μ₀M = 0.06 T.", "The easy axis comes out as c. Spins at right angles to it, along a, cost 0.146 meV per magnetic atom more, so K = 0.76 MJ/m³, to within about 0.47 from the k-points and their smearing.", "Orbital moments within atomic spheres, in second variation, with the spins along c and then along a, and positive where parallel to the atom's spin: Ba1 0.006 and 0.003; O −0.004 and 0.000 μB.", "The remaining notes are on the crystal's structure and ground state.", "Another structure of this formula, one from Alexandria in space group P2_1/c, lies 12 meV per atom below the crystal.", "The crystal's carriers and moments are those of holes in its anions' p bands. A functional without exact exchange spreads such holes too far, and so can a hybrid on the same symmetric structure. A real crystal would probably trap them, on single anions or in bonds between two, and not be a magnetic metal."]}, "run_times": {"this_property": ["r²SCAN single point with force-theorem magnetic anisotropy, 2 runs (10 atoms, 6×6×6 k-mesh, spin-polarised): 27 s and 81 s (12×12×12 k-mesh for the non-self-consistent bands) on 16 vCPUs (AMD EPYC).", "pymatgen, Ewald sums of magnetic dipoles: 2 s on 4 vCPUs (AMD EPYC).", "Together these used 29 vCPU-minutes."]}}